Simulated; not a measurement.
{"material": "amorphous Hf₄₁Al₃₉Si₂₀ oxynitride with 45% N", "nominal_atomic_percent": {"Al": 15.77, "Hf": 16.58, "N": 26.81, "O": 32.76, "Si": 8.09}, "how_its_cells_were_made": "The learned potential PET-MAD-S 1.6 cooled 6 melts of about 99 atoms (starting temperature 4100 to 4500 K) at 89 to 99 K/ps, with its pressure corrected to DFT's, to 45% of their starting temperature, and then to 300 K in a few ps. VASP, in r²SCAN+rVV10 without spin, then relaxed each glass's atoms and volume at 0 K. Springs kept the hot anions from pairing. So fast a quench leaves more disorder than a real glass has, and the composition may really crystallise or unmix.", "cell": "Number 6 of 6. One cell's values scatter about the glass's.", "atoms_in_the_cell": {"Al": 15, "Hf": 17, "N": 27, "O": 32, "Si": 8}, "structure": {"method": "A learned potential's quench, last relaxed in r²SCAN+rVV10 by our DFT code.", "cubic_cell_side_angstrom": 10.494, "positions_angstrom": {"Al": [[6.67, 7.59, 5.07], [2.24, 10.46, 1.9], [1.46, 3.9, 8.98], [8.89, 1.15, 5.3], [0.07, 6.32, 7.68], [10.12, 8.37, 0.96], [2.51, 6.72, 9.94], [0.35, 2.55, 2.56], [9.36, 2.78, 10.19], [4.16, 2.79, 8.56], [4.93, 1.33, 0.6], [4.03, 10.44, 6.6], [9.51, 8.56, 5.87], [7.75, 4.79, 0.46], [8.37, 8.14, 8.32]], "Hf": [[5.65, 6.86, 0.21], [5.67, 10.48, 3.8], [10.29, 0.73, 8.25], [7.33, 9.73, 0.16], [3.99, 5.21, 6.79], [6.3, 2.61, 5.68], [7.36, 4.96, 7.8], [1.75, 8.69, 7.42], [3.48, 8.12, 4.59], [5.6, 5.12, 3.22], [7.16, 1.88, 8.55], [1.16, 0.59, 4.77], [5.19, 7.94, 7.76], [8.75, 4.39, 4.34], [3.28, 4.06, 1.14], [1.15, 3.46, 6.27], [7.94, 1.94, 2.34]], "N": [[9.63, 9.93, 4.58], [4.07, 2.75, 10.39], [0.21, 1.52, 6.34], [7.6, 6.2, 4.26], [2.46, 4.97, 5.3], [3.74, 9.57, 2.95], [9.57, 2.41, 3.91], [9.46, 5.34, 2.63], [7.01, 9.01, 3.93], [7.81, 1.25, 6.83], [4.88, 4.09, 5.28], [8.29, 10.42, 1.9], [5.79, 8.73, 1.09], [2.44, 9.8, 5.68], [7.09, 6.1, 1.59], [0.67, 6.75, 0.97], [3.53, 10.48, 0.44], [0.45, 7.26, 6.07], [5.78, 3.28, 7.76], [1.01, 9.18, 1.81], [3.68, 9.2, 8.21], [6.67, 8.29, 9.06], [1.9, 7.07, 3.63], [3.21, 7.65, 0.94], [1.45, 10.27, 8.85], [2.79, 3.7, 7.71], [3.9, 3.65, 2.97]], "O": [[0.38, 4.63, 7.77], [9.88, 9.21, 7.54], [4.91, 1.04, 5.47], [3.81, 1.09, 8.13], [1.58, 1.3, 2.8], [6.98, 3.6, 3.45], [7.87, 8.11, 6.42], [7.53, 3.06, 0.65], [1.33, 7.12, 8.68], [0.09, 4.88, 5.09], [5.91, 6.21, 6.85], [7.27, 1.25, 4.3], [8.41, 3.46, 8.73], [9.03, 8.0, 2.48], [3.28, 7.18, 6.51], [2.42, 2.39, 5.0], [9.6, 4.65, 0.13], [0.46, 2.49, 9.31], [6.11, 0.69, 9.92], [4.69, 5.43, 1.34], [1.15, 4.04, 1.88], [9.05, 8.62, 10.08], [5.12, 8.99, 5.87], [4.18, 6.56, 9.06], [7.83, 4.0, 6.08], [6.72, 5.39, 9.65], [9.77, 2.18, 1.29], [2.13, 4.99, 10.15], [8.77, 0.99, 9.61], [8.88, 6.42, 8.14], [5.78, 1.2, 2.14], [5.03, 6.89, 4.2]], "Si": [[8.24, 6.53, 2.74], [1.21, 6.15, 4.91], [0.05, 5.23, 1.37], [8.5, 9.45, 3.26], [3.39, 3.68, 4.52], [4.18, 9.02, 1.34], [1.76, 7.64, 1.99], [3.09, 10.45, 9.2]]}}, "density": {"method": "The volume that VASP's r²SCAN+rVV10 gave after the learned potential's quench.", "known_error": "It was 4% from the measured density (root mean square) in 45 oxide glasses and dense films.", "g_per_cm3": 6.54}, "thermal_conductivity": {"method": "Calculated by the harmonic theory of Allen and Feldman, in r²SCAN+rVV10 without spin, by our plane-wave PAW DFT code. That relaxed the cell's atoms again at its volume, to 0.003 eV/Å, and found its force constants by perturbation theory, at 500 eV and Γ. They were interpolated to 4×4×4 wavevectors, with the long-ranged forces of the Born charges. A mode's diffusivity sums its couplings to the others by the heat flux, and we gave that sum's delta function a Gaussian's standard deviation of 1.4 meV, which is four spacings of the lower half of the modes. The modes have Bose–Einstein statistics, and the structure is frozen at every temperature. Anharmonicity, the long free paths of sound waves, any electrons' heat and a film's interfaces are left out.", "known_error": "It usually reads low, and it failed its check on films. For about 55 bulk oxide glasses at room temperature, it gave a median 0.8 of the measured value, and 0.65 to 1.1 for eight in ten. About a quarter of those were measured as diffusivities, which we multiplied by our own heat capacities. For 19 oxide and nitride films the median was 0.8 too, but that range was 0.5 to 1.6, and it predicted the changes between one laboratory's films no better than assuming none. In–Zn and In–Ga–Zn oxides read 0.45 to 0.75, and no oxide of Hf or Zr could be checked. Other temperatures are nearly unchecked, and the cold values can be much lower still, as Si₃N₄'s was at 100 K.", "at_300_k_w_per_m_k": 0.824, "along_x_y_and_z_at_300_k_w_per_m_k": [0.757, 0.848, 0.865], "by_temperature_w_per_m_k": {"100 K": 0.341, "150 K": 0.508, "200 K": 0.643, "250 K": 0.746, "300 K": 0.824, "400 K": 0.925, "500 K": 0.984, "600 K": 1.02}}, "dielectric_response": {"method": "Perturbation theory in r²SCAN+rVV10 by our DFT code, on a shifted 2×2×2 mesh, with the ions' part from the harmonic modes at Γ. One soft mode can dominate that part in a cell.", "known_error": "These weren't themselves checked against measurements. In 356 oxide cells both constants were a median 2% above those of a method in VASP, whose static constant erred by about 25% against measured oxides. That one was 1.6 to 1.8 times too high for five of nine films with much La or Zr, and only 0.4 to 0.6 of the four highest measured constants, those of Nb₂O₅, SrTa₂O₆, LaLuO₃ and a bismuth borate.", "electronic_dielectric_constant": 4.5, "static_dielectric_constant": 15.1, "mean_born_charges_e": {"Al": 2.93, "Hf": 4.66, "N": -2.73, "O": -2.36, "Si": 3.28}}, "run_times": ["r²SCAN+rVV10 relaxation, perturbation theory with a field and Allen–Feldman sums in our DFT code (99 atoms): 500 s on 16 vCPUs (AMD EPYC)."]}